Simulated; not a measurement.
{"formula": "Co2Ti3V(PO4)6", "space_group": "P1", "property": "refractive index and optical absorption", "method": {"name": "r²SCAN+U by independent particles, moved to HSE06's gap, without excitons, local fields, phonons or spin–orbit coupling", "program": "dft", "known_error": "We have no test on magnets, and in our tests on 54 other crystals with direct gaps over 1.2 eV, it missed the refractive index measured below the gap by 3% on average."}, "notes": ["In a magnet one shift for all transitions is crude, and those within an ion's own shell, which colour many such crystals, are missing.", "HSE06 can hold up moments and open a false gap in a compound that is really a metal, as many with one d electron or a mixed valence are.", "The onsets share the error of HSE06's gap. In our tests on 44 magnetic insulators of 3d metals, HSE06 missed the measured gap, mostly an edge of absorption, by 0.7 eV on average, and was usually too wide.", "The remaining notes are on the crystal's structure and ground state.", "In our tests on oxides, the gap in r²SCAN with a U missed measured ones by 0.5 eV on average, and was about as often too wide as too narrow.", "r²SCAN+U can choose the wrong magnetic order, or give one to a crystal that really has none.", "With a U, an order of the d orbitals can distort a crystal far more than it really does."], "caution": "The crystal's structure or ground state is in some doubt; see the notes after the results.", "values": {"refractive_index_at_long_wavelengths": 1.96, "electronic_permittivity": 3.84, "refractive_index_at_589_nm": 1.63, "refractive_index_at_589_nm_by_polarisation": {"at 36° from b": 0.93, "at 54° from a": 1.89, "at 57° from c": 1.89}, "birefringence_at_long_wavelengths": 0.354, "birefringence_at_589_nm": 0.966, "abbe_number": null, "onset_of_direct_absorption_at_1_per_μm_eV": 1.48, "onset_above_band_gap_eV": 0.0, "onset_of_direct_absorption_at_10_per_μm_eV": 1.48, "direct_absorption_at_589_nm_per_μm": 0.69, "efficiency_of_an_ideal_solar_cell_0.5_μm_thick_by_direct_absorption_percent": 23.3}, "structure": {"cell": {"a": 8.436, "b": 8.448, "c": 8.477, "alpha": 60.92, "beta": 61.1, "gamma": 61.12}, "sites": [["Co", "1a", 0, 0, 0], ["Co", "1a", 0.4959, 0.4966, 0.4921], ["Ti", "1a", 0.1346, 0.1345, 0.1337], ["Ti", "1a", 0.3496, 0.3505, 0.3478], ["Ti", "1a", 0.8521, 0.853, 0.8514], ["V", "1a", 0.6376, 0.634, 0.6343], ["P", "1a", 0.0391, 0.4568, 0.7364], ["P", "1a", 0.2419, 0.9492, 0.5379], ["P", "1a", 0.4556, 0.7385, 0.0371], ["P", "1a", 0.5393, 0.2421, 0.9489], ["P", "1a", 0.7373, 0.0386, 0.4554], ["P", "1a", 0.9488, 0.5383, 0.2396], ["O", "1a", 0.0552, 0.2617, 0.8965], ["O", "1a", 0.0833, 0.938, 0.7346], ["O", "1a", 0.1126, 0.4906, 0.3064], ["O", "1a", 0.1707, 0.9939, 0.3835], ["O", "1a", 0.236, 0.4447, 0.5761], ["O", "1a", 0.2601, 0.8984, 0.0561], ["O", "1a", 0.3084, 0.1129, 0.4909], ["O", "1a", 0.3847, 0.1716, 0.9913], ["O", "1a", 0.4027, 0.7545, 0.5514], ["O", "1a", 0.4421, 0.5775, 0.2344], ["O", "1a", 0.492, 0.3071, 0.1127], ["O", "1a", 0.4973, 0.6717, 0.883], ["O", "1a", 0.5533, 0.4037, 0.7547], ["O", "1a", 0.5777, 0.2364, 0.4414], ["O", "1a", 0.6172, 0.8048, 0.9958], ["O", "1a", 0.6697, 0.8836, 0.4957], ["O", "1a", 0.7368, 0.0838, 0.9369], ["O", "1a", 0.7545, 0.5505, 0.3996], ["O", "1a", 0.8033, 0.9954, 0.617], ["O", "1a", 0.8854, 0.4982, 0.6661], ["O", "1a", 0.8976, 0.0558, 0.261], ["O", "1a", 0.9384, 0.7362, 0.0815], ["O", "1a", 0.9935, 0.3848, 0.1673], ["O", "1a", 0.995, 0.6185, 0.8026]], "relaxed_in": "r²SCAN+U (U = 2.3 eV on Co, 1.4 eV on Ti and 1 eV on V)", "starting_structure": "a calculated one from the Materials Project"}, "ground_state": {"method": "r²SCAN+U", "program": "dft", "energy_above_hull_meV_per_atom": 16, "magnetic_order": "ferrimagnetic", "kind_of_order_is_decided_in_this_method": false}, "notes_on_the_results": {"notes": ["Every transition is moved up by 0.69 eV, which makes the least direct gap 1.48 eV, as in HSE06. That is also its band gap.", "The transition across r²SCAN+U's least direct gap, at Γ, is weak: its Kane energy 2|p|²/m is 0.13 eV, as a mean over polarisations. No transition at that point up to 3.0 eV higher has a mean Kane energy of 1 eV. But absorption is strong just above that gap, so the transition across the least direct gap doesn't describe the edge.", "Some polarisation reaches 1 per μm at 1.48 eV, and at 2.29 eV all of them do, a spread of 0.81 eV. The first polarisation lies at 36° from c and the last at 53° from b, 79° apart. In between, the strongest absorption falls back to 0.38 per μm, at 2.15 eV.", "Up to 8 eV, the mean ε₂, smoothed by 0.1 eV, has 5 peaks, of which the lowest in energy and the most prominent are 0.72 at 2.0 eV, 0.59 at 2.4 eV, 2.5 at 4.8 eV and 2.1 at 5.7 eV.", "Light of 589 nm lies above the direct gap, so the index there is the real part of a complex one, which we haven't tested and which can change fast with the wavelength. The mean index doesn't rise from 656 nm to 486, where it is 1.79 and 1.72, so it has no Abbe number.", "Sunlight (AM1.5G) offers 29.6 mA/cm² above the band gap of 1.48 eV, of which a film 500 nm thick on a mirror, with no reflection at its front, absorbs 21.5. With only the radiative loss of a perfect absorber with that gap, a film's efficiency would be 23.3%.", "The remaining notes are on the crystal's structure and ground state.", "The crystal's structure is within 0.1 Å of space group R3.", "The crystal's relaxation began in space group R3 with 36 atoms in the primitive cell, and didn't keep that symmetry.", "The lowest calculated mixture of competing phases rests on the fitted energy of Co, with which that metal's compounds are usually off by 0.1 eV for each of its atoms, and seldom by over 0.3. Alloys and other metal-rich compounds of Co are left out in r²SCAN+U, and one of them might lower the mixture.", "The magnetic order is undecided, since the lowest states are too close to rank with confidence."]}, "run_times": {"this_property": ["HSE06 single point with band energies (36 atoms, 3×3×3 k-mesh, bands at 9 k-points, spin-polarised): 4.3 min on 32 vCPUs (AMD EPYC).", "r²SCAN+U single point with independent-particle optics (36 atoms, 108 k-points, 259 bands, k·p interpolation between the k-points, spin-polarised): 6.5 min on 16 vCPUs (AMD EPYC).", "r²SCAN+U single point with independent-particle optics (36 atoms, 108 k-points, 1 k-point for the optics, 75 empty bands, spin-polarised): 9.6 min on 16 vCPUs (AMD EPYC).", "Together these used 6.6 vCPU-hours."]}}